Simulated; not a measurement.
{"formula": "K2Ca2SbP", "space_group": "P4mm", "property": "Bader charges", "method": {"name": "r²SCAN+rVV10, with Bader's analysis of the density", "program": "our DFT code", "known_error": "In our tests on over 100 crystals, our DFT code's and VASP's mean charges of an element differed by 0.01 e in the median, and by about 0.3 e at most, in perchlorates, where our DFT code's match a calculation with all the electrons."}, "notes": ["A Bader charge is not an oxidation state: in a salt it's usually smaller, and in an alloy it also counts how the atoms share the space.", "Our own script averages the atoms' charges, and gives any maximum of the density on a bond between two like atoms of a non-metal or metalloid to those atoms.", "The values leave out spin–orbit coupling.", "The remaining notes are on the crystal's structure and ground state.", "The gap in r²SCAN+rVV10 is typically 20 to 30% too narrow, by our tests.", "With spin–orbit coupling a gap in r²SCAN+rVV10 is usually too narrow, so it needn't be nearer the real one than the gap without."], "structure": {"cell": {"a": 5.129, "c": 7.873}, "sites": [["K", "1a", 0, 0, 0], ["K", "1b", 0.5, 0.5, 0.2555], ["Ca", "2c", 0.5, 0, 0.6507], ["Sb", "1a", 0, 0, 0.4274], ["P", "1b", 0.5, 0.5, 0.8222]], "relaxed_in": "r²SCAN+rVV10", "starting_structure": "a calculated one from the Open Quantum Materials Database"}, "values": {"mean_charges_e": {"K": 0.76, "Ca": 1.36, "Sb": -2.09, "P": -2.15}, "mean_basin_volumes_Å3": {"K": 26.4, "Ca": 16.0, "Sb": 66.2, "P": 56.2}}, "ground_state": {"method": "r²SCAN+rVV10", "program": "our DFT code", "energy_above_hull_meV_per_atom": 31, "magnetic_order": "none"}, "run_times": {"this_property": ["Our DFT code, r²SCAN+rVV10 single point with Bader charges (6 atoms, 192 k-points): 21 s on 4 vCPUs (Intel Xeon)."]}}